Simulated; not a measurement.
{"formula": "Ca4Se3Cl2", "space_group": "C2/m", "property": "refractive index and optical absorption", "method": {"name": "r²SCAN+rVV10 by independent particles, moved to HSE06's gap, without excitons, local fields, phonons or spin–orbit coupling", "program": "dft", "known_error": "In our tests on 54 crystals with direct gaps over 1.2 eV, it missed the refractive index measured below the gap by 3% on average, while Abbe numbers were about a quarter too high, and absorption near the edge was often only half the measured."}, "notes": ["The onsets share the error of HSE06's gap. In our tests on 150 semiconductors to which it gave 1 to 4 eV, HSE06 missed the measured gap by 0.3 eV on average, and was up to about 1 eV too narrow in ionic ones.", "Coordinates of k are in the reciprocal axes of the conventional cell.", "The remaining notes are on the crystal's structure and ground state.", "The gap in r²SCAN+rVV10 is typically 20 to 30% too narrow, by our tests."], "caution": "Some of these results are doubtful; see the notes after them.", "structure": {"cell": {"a": 13.871, "b": 4.14, "c": 10.361, "beta": 123.34}, "sites": [["Ca", "4i", 0.2214, 0, 0.2991], ["Ca", "4i", 0.4021, 0, 0.1023], ["Se", "2a", 0, 0, 0], ["Se", "4i", 0.1865, 0, 0.7928], ["Cl", "4i", 0.3757, 0, 0.6192]], "relaxed_in": "r²SCAN+rVV10", "starting_structure": "a calculated one, made by putting other elements into a structure from the Materials Project or the Crystallography Open Database and relaxing it with the learned potential PET-OMat"}, "values": {"refractive_index_at_long_wavelengths": 2.01, "electronic_permittivity": 4.03, "refractive_index_at_589_nm": 2.08, "refractive_index_at_589_nm_by_polarisation": {"at 56° from c": 2.02, "at 23° from a": 2.1, "along b": 2.12}, "birefringence_at_long_wavelengths": 0.077, "birefringence_at_589_nm": 0.095, "abbe_number": 20, "onset_of_direct_absorption_at_1_per_μm_eV": 4.06, "onset_above_band_gap_eV": 0.4, "onset_of_direct_absorption_at_10_per_μm_eV": 4.41, "direct_absorption_at_589_nm_per_μm": 0, "efficiency_of_an_ideal_solar_cell_0.5_μm_thick_by_direct_absorption_percent": 0.0}, "ground_state": {"method": "r²SCAN+rVV10", "program": "dft", "energy_above_hull_meV_per_atom": 52, "magnetic_order": "none"}, "notes_on_the_results": {"notes": ["Every transition is moved up by 0.61 eV, which makes the least direct gap 4.03 eV, as in HSE06. The band gap in HSE06 is 3.66 eV, and without phonons nothing is absorbed between the two.", "The transition across r²SCAN+rVV10's least direct gap, at a point near k = (0.79, 0, −0.02), is weak: its Kane energy 2|p|²/m is 0.37 eV, as a mean over polarisations. The first transition at that point whose mean Kane energy is 1 eV or more lies 0.22 eV higher.", "Some polarisation reaches 1 per μm at 4.03 eV, and at 4.62 eV all of them do, a spread of 0.59 eV. The first polarisation lies along b and the last at 54° from c, 90° apart.", "Up to 11 eV, the mean ε₂, smoothed by 0.1 eV, has peaks of 5.0 at 5.5 eV and 5.6 at 8.0 eV.", "Spin–orbit coupling, which is left out, narrows the band gap by 0.09 eV, and may move the onsets by as much."]}, "run_times": {"this_property": ["HSE06 single point with band energies (9 atoms, 24 k-points, bands at 3 k-points): 10 s on 16 vCPUs (AMD EPYC 9R45).", "r²SCAN+rVV10 single point with independent-particle optics (9 atoms, 81 k-points, 116 bands, k·p interpolation between the k-points): 41 s on 4 vCPUs (Intel Xeon).", "r²SCAN+rVV10 single point with independent-particle optics (9 atoms, 81 k-points, 1 k-point for the optics, 40 empty bands): 21 s on 4 vCPUs (Intel Xeon).", "Together these used 6.8 vCPU-minutes."]}}